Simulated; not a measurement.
{"formula": "SrTbCuSe3", "space_group": "Cmcm", "property": "refractive index and optical absorption", "method": {"name": "r²SCAN by independent particles, moved to HSE06's gap, without excitons, local fields, phonons or spin–orbit coupling", "program": "our DFT code", "known_error": "We have no test with 4f electrons held in the core, and in our tests on 54 other crystals with direct gaps over 1.2 eV, it missed the refractive index measured below the gap by 3% on average."}, "notes": ["The 4f electrons of Tb are held in the core, so every transition from or to them is missing, and the real crystal can absorb light below these onsets.", "The onsets share the error of HSE06's gap. In our tests on 80 compounds of Cu or Ag, HSE06 missed the measured gap by 0.35 eV on average, and was usually too narrow.", "Coordinates of k are in the reciprocal axes of the conventional cell.", "The remaining notes are on the crystal's structure and ground state.", "Tb is calculated as trivalent, with its 4f electrons held in the core, so their moment and levels are left out. Its PAW file is pslibrary's, regenerated with an added f projector that was set by agreement with VASP.", "r²SCAN puts Cu's and Ag's filled d levels too high, so such a compound's gap is typically 0.6 to 1.1 eV too narrow, and can close."], "caution": "Some of these results are doubtful; see the notes after them.", "structure": {"cell": {"a": 4.09, "b": 13.562, "c": 10.643}, "sites": [["Sr", "4c", 0, 0.2487, 0.25], ["Tb", "4a", 0, 0, 0], ["Cu", "4c", 0, 0.5279, 0.25], ["Se", "4c", 0, 0.9219, 0.25], ["Se", "8f", 0, 0.3615, 0.5686]], "relaxed_in": "r²SCAN", "starting_structure": "a calculated one from the Alexandria database"}, "values": {"refractive_index_at_long_wavelengths": 2.56, "electronic_permittivity": 6.57, "refractive_index_at_589_nm": 2.78, "refractive_index_at_589_nm_by_polarisation": {"along a": 2.82, "along b": 2.72, "along c": 2.8}, "birefringence_at_long_wavelengths": 0.08, "birefringence_at_589_nm": 0.102, "abbe_number": null, "onset_of_direct_absorption_at_1_per_μm_eV": 2.55, "onset_above_band_gap_eV": 0.69, "onset_of_direct_absorption_at_10_per_μm_eV": 3.52, "direct_absorption_at_589_nm_per_μm": 0.028, "efficiency_of_an_ideal_solar_cell_0.5_μm_thick_by_direct_absorption_percent": 10.2}, "ground_state": {"method": "r²SCAN", "program": "our DFT code", "energy_above_hull_meV_per_atom": 0, "magnetic_order_without_4f_moments": "none"}, "notes_on_the_results": {"notes": ["Every transition is moved up by 0.56 eV, which makes the least direct gap 2.10 eV, as in HSE06. The band gap in HSE06 is 1.85 eV, and without phonons nothing is absorbed between the two.", "The transition across r²SCAN's least direct gap, at the zone-boundary point k = (0, 1, 0), is weak: its Kane energy 2|p|²/m is 0.05 eV, as a mean over polarisations (0.01 along a, 0.00 along b and 0.13 along c). That is summed over the 2 transitions within about 0.03 eV of the lowest. The first transition at that point whose mean Kane energy is 1 eV or more lies 1.51 eV higher.", "Direct absorption that is under 1 per μm, but can still matter in a thick piece, begins at the least direct gap of 2.10 eV.", "Some polarisation reaches 1 per μm at 2.33 eV, and at 2.81 eV all of them do, a spread of 0.47 eV. By axis, it is first reached at 2.33 eV along a, 2.52 eV along b and 2.81 eV along c.", "Up to 9 eV, the mean ε₂, smoothed by 0.1 eV, has peaks of 12 at 4.0 eV, 8.3 at 6.4 eV and 8.7 at 7.3 eV.", "Light of 589 nm lies above the direct gap, so the index there is the real part of a complex one, which we haven't tested and which can change fast with the wavelength. The mean index rises by 0.2234 from 656 to 486 nm, for an Abbe number of 8.0, which doesn't count, since the crystal absorbs at or near those wavelengths.", "Sunlight (AM1.5G) offers 18.2 mA/cm² above the band gap of 1.85 eV, of which a film 500 nm thick on a mirror, with no reflection at its front, absorbs 7.2 by direct transitions. With only the radiative loss of a perfect absorber with that gap, a film's efficiency would be 10.2%."]}, "run_times": {"this_property": ["Our DFT code, HSE06 single point with band energies (12 atoms, 81 k-points, bands at 5 k-points): 4.8 min on 16 vCPUs (Intel Xeon).", "Our DFT code, r²SCAN single point with independent-particle optics (12 atoms, 81 k-points, 163 bands, k·p interpolation between the k-points): 2.6 min on 4 vCPUs (Intel Xeon).", "Our DFT code, r²SCAN single point with independent-particle optics (12 atoms, 81 k-points, 1 k-point for the optics, 42 empty bands): 41 s on 4 vCPUs (Intel Xeon).", "Together these used 89 vCPU-minutes."]}}